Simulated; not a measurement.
{"formula": "Ag2GeTeS2", "space_group": "Imm2", "property": "point defect", "of": {"defect": "N on S's site"}, "method": {"name": "DD-RSH-CAM supercell at one k-point, with the atoms held where r²SCAN+rVV10 left them after a search in PBEsol, and corrected for its size", "program": "VASP 6.6.1, with our DFT code for the band gap and the permittivities, our DFT code for the step to the valence-band top, and pydefect 0.10.1 for the correction", "known_error": "Four deep acceptors' levels were 0.4 to 1.2 eV deeper than measured. Any check of this hybrid's levels against measurement, here or in the notes, used r²SCAN's step from the supercell's highest filled level to the valence-band top. None was repeated with the hybrid's own step, which is used here. That step is calculated in our DFT code, and is taken to be the same in VASP."}, "notes": ["Those differ slightly, which adds to the error of any difference between the runs, and can by itself fail a check.", "Charges from +1 to −1 were calculated, in a supercell of 48 atoms whose images lie 10.2 Å apart. There, at one mean-value k-point, away from Γ, VASP relaxed nine defect structures with PBEsol, and then, with r²SCAN+rVV10, the best at each charge that the defect held. A relaxation stops, often at its first step in the second functional, once it is predicted to gain under 4 meV more in the first or 8 meV in the second, and that gain is counted. One that runs out of steps may have up to 50 meV left. The size correction (after Kumagai and Oba) uses a static permittivity of 9.9 to 12.3 by axis, from our DFT code's perturbation theory with r²SCAN. That functional gives this crystal a direct gap of only 0.42 eV, so the permittivity is a rough one, from a coarse k-mesh that avoids the points of high symmetry.", "Only the nearest neighbours are listed, so longer bonds may be left out.", "The remaining notes are on the crystal's structure and ground state.", "r²SCAN+rVV10 puts Cu's and Ag's filled d levels too high, so such a compound's gap is typically 0.6 to 1.1 eV too narrow, and can close."], "caution": "Some of these results are doubtful; see the notes after them.", "structure": {"cell": {"a": 4.113, "b": 11.938, "c": 6.065}, "sites": [["Ag", "4d", 0, 0.3204, 0], ["Ge", "2a", 0, 0, 0.0779], ["Te", "2b", 0, 0.5, 0.3006], ["S", "4d", 0, 0.1577, 0.2643]], "relaxed_in": "r²SCAN+rVV10", "starting_structure": "a calculated one, made by putting other elements into a structure from the Materials Project or the Crystallography Open Database and relaxing it with the learned potential PET-OMat"}, "values": {"host_band_gap_eV": 1.26, "stable_charges": [0, -1], "transition_levels": [{"charges": "0/-1", "above_valence_band_eV": 0.45, "below_conduction_band_eV": 0.81}]}, "ground_state": {"method": "r²SCAN+rVV10", "program": "our DFT code", "energy_above_hull_meV_per_atom": 37, "magnetic_order": "none"}, "notes_on_the_results": {"notes": ["VASP then ran DD-RSH-CAM on two of the defect's structures and on the perfect cell, with the atoms held. Those are the states that were stable in r²SCAN or might become so, and the hybrid hasn't tested any other charge. The valence-band top is the perfect cell's highest level, moved by DD-RSH-CAM's own step from its k-point to the true top, and the gap of 1.3 eV is DD-RSH-CAM's by our DFT code. These values leave out spin–orbit coupling, which hardly changes the ground state's gap. The step from the perfect cell's highest filled level to the valence-band top is 0.41 eV, by two DD-RSH-CAM runs in our DFT code on r²SCAN+rVV10's structures: the perfect supercell at its one k-point, and the crystal's own cell on a k-mesh. Having only one k-point shifts that level, usually downwards through the exact exchange, and counting the step from it cancels that error. DD-RSH-CAM's share of exact exchange falls from 100% at short range to 11% at long range, which is the inverse of the crystal's electronic permittivity, and is half way between at 0.4 Å.", "As the Fermi level rises through the gap, the defect's charge goes from 0 to −1. (0/−1) lies 0.45 eV above the valence-band top and 0.81 eV below the conduction-band bottom. No positive state was found to be stable in the gap.", "Counting from the valence-band top, the study from r²SCAN+rVV10's energies, in HSE06's gap of 1.0 eV, has (0/−1) at 0.41 eV. That puts (0/−1) 0.57 eV below HSE06's conduction-band bottom.", "At a charge of −1, it has 1 Ge at 1.77 Å and 3 Ag at 2.19 Å, where S had 1 Ge at 2.20 Å and 3 Ag at 2.52 Å. At a charge of 0, with one unpaired electron and 48% of the atoms' spin on one N, it has 1 Ge at 1.81 Å and 3 Ag at 2.17 Å, where S had 1 Ge at 2.20 Å and 3 Ag at 2.52 Å, and lies 0.3 Å off the site.", "At a charge of −1, DD-RSH-CAM leaves a force of 1.0 eV/Å, net of any in the perfect cell, on an atom, so that state might gain up to some tenths of an eV by relaxing."]}, "run_times": {"this_property": ["Our DFT code, r²SCAN DFPT permittivity and Born charges with their ground state (6 atoms, 240 k-points, further k-points of its own for the field's response): 43 s on 16 vCPUs (AMD EPYC).", "Our DFT code, RPA@r²SCAN dielectric matrix at one q-point with its ground state (6 atoms, 9 k-points, 1,337 empty bands, 150 eV screening cutoff): 44 s on 16 vCPUs (AMD EPYC).", "Our DFT code, DD-RSH-CAM single point (6 atoms, 135 k-points): 61 s on 16 vCPUs (AMD EPYC).", "Our DFT code, DD-RSH-CAM's screened stand-in single point with band energies (6 atoms, 135 k-points, bands at 1 k-point): 77 s on 16 vCPUs (AMD EPYC).", "Our DFT code, r²SCAN single point, 2 runs (6 atoms): 9 s (64 k-points) and 15 s (240 k-points) on 4 vCPUs (AMD EPYC).", "Our DFT code, r²SCAN single point with band energies, 2 runs (6 atoms, 144 k-points): 9 s (bands at 4 k-points) and 29 s (bands at 162 k-points) on 4 vCPUs (AMD EPYC).", "Our DFT code, HSE06 single point with band energies (6 atoms, 135 k-points, bands at 1 k-point): 70 s on 16 vCPUs (AMD EPYC).", "Our DFT code, HSE06 single point (6 atoms, 135 k-points): 60 s on 16 vCPUs (AMD EPYC).", "Our DFT code, r²SCAN single point with band energies (6 atoms, 135 k-points, bands at 4 k-points): 11 s on 4 vCPUs (Intel Xeon 6975P-C).", "Our DFT code, r²SCAN DFPT permittivity and Born charges with their ground state (6 atoms, 48 k-points): 1.7 min on 4 vCPUs (AMD EPYC).", "Our DFT code, r²SCAN DFPT Γ-point phonons with their ground state (6 atoms, 48 k-points): 5.9 min on 4 vCPUs (AMD EPYC 9R45).", "pydefect, finite-size charge corrections, 13 runs: 2 to 4 s each on 4 vCPUs, summing to 33 s.", "Our DFT code, DD-RSH-CAM single point of the perfect supercell for the step to the valence-band top (48 atoms, 1 k-point): 46 s on 16 vCPUs (Intel Xeon).", "Our DFT code, DD-RSH-CAM single point with band edges for the step to the valence-band top (6 atoms, 175 k-points): 16 s on 16 vCPUs (Intel Xeon).", "Its runs, timed or not, include those on the perfect crystal, and the semilocal search for the defect's structures."]}}